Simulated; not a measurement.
{"formula": "Ga", "space_group": "C2/m", "property": "optical response and colour of a metal", "method": {"name": "r²SCAN", "program": "dft", "known_error": "In our tests on 21 metals, its reflectance near 633 nm missed the measured one by 4 percentage points in the median, but by 19 to 28 in copper, TiN and AuAl₂, and in an earlier test by 38 in VN."}, "notes": ["The spectrum is that of independent particles, without local fields or spin–orbit coupling. The free electrons' damping isn't calculated, but taken as 0.1 eV. The transitions between bands are smeared by 0.1 eV, and their lifetimes, which would smooth peaks and dips, are left out.", "A reflectance is a flat surface's at normal incidence, and the colour is that of its mirror reflection in daylight. They and ε are means over polarisations. The film is free-standing and has that mean ε, and the sunlight is AM1.5G. The sphere is far smaller than the wavelength, and a value for a range is a mean over photon energy.", "The lowest plasmon is taken as the first energy at which ε₁ rises through zero with an ε₂ under 2, or under 5 if that zero is sharp. The strongest peak of energy loss can lie far higher. Over 8 eV ε₁ often grazes zero, so the plasmon can be many eV wide, and another zero could have counted. Its energy hasn't been tested against measurement."], "caution": "The crystal's structure or ground state is in some doubt; see the notes after the results.", "values": {"unscreened_plasma_energy_of_free_electrons_eV": 10.83, "least_unscreened_plasma_energy_over_polarisations_eV": 10.06, "polarisation_of_plasmon_and_onset": "in the direction in which the crystal conducts best", "lowest_plasmon_eV": 13.78, "interband_onset_eV": null, "reflectance_percent": {"450 nm": 87, "550 nm": 86, "633 nm": 83, "650 nm": 83}, "permittivity_at_633_nm": {"ε1": -42, "ε2": 40}, "interband_ε2": {"0.5 eV": 70, "0.75 eV": 46, "1 eV": 40, "1.25 eV": 47, "1.5 eV": 39, "2 eV": 36, "3 eV": 9.7, "5 eV": 1.8}, "plasmonic_quality_−ε1/ε2_at_633_nm": 1.1, "colour_CIELAB": {"L*": 94, "a*": -1, "b*": -1, "C*": 2}, "sunlight_absorbed_by_an_opaque_piece_percent": 14, "daylight_through_a_10_nm_film_percent": 7, "width_of_hyperbolic_range_eV": 0.0, "absorption_of_a_small_sphere_in_water_um2_per_um3": {"400 to 700 nm": 3.7, "700 to 1350 nm": 1.5}, "mean_interband_ε2_from_800_to_2500_nm": 47}, "structure": {"cell": {"a": 7.871, "b": 2.774, "c": 5.376, "beta": 112.2}, "sites": [["Ga", "2a", 0, 0, 0], ["Ga", "4i", 0.1792, 0, 0.6614]], "relaxed_in": "r²SCAN", "starting_structure": "a calculated one from the Alexandria database"}, "ground_state": {"method": "r²SCAN", "program": "dft", "energy_above_hull_meV_per_atom": 87, "magnetic_order": "none"}, "notes_on_the_results": {"notes": ["The free electrons' plasma energy is 10.83 eV (12.0 nearly perpendicular to the ab plane, 10.3 along b and 10.1 at 6° from a). The plasmon is given for light polarised in the direction in which the crystal conducts best. With the transitions between bands, the lowest plasmon lies at 13.78 eV, where that polarisation's ε₁ rises through zero and ε₂, with the free electrons' part, is 0.12.", "For light polarised in the direction in which the crystal conducts best, the ε₂ of the transitions between bands is already over 1 at 0.3 eV, the lowest energy that is looked at, so no onset is given. A clear window, in which it stays under 1 just above the plasmon, is looked for only where the plasmon lies under 5 eV.", "At 633 nm, by axis, ε is −50 + 39i along b, −47 + 26i nearly perpendicular to the ab plane and −29 + 55i at 4° from a. Depending on the polarisation, the reflectance runs from 77 to 87%, a contrast of 10 points.", "The absorption of a small sphere of it in water has no strong, clear peak between 0.5 and 5 eV, but rises to 33 μm² per μm³ by 5 eV. The sphere's plasmon needs ε₁ near −3.5 and a small ε₂.", "The remaining notes are on the crystal's structure and ground state.", "The crystal's relaxation began in space group P-1 with 3 atoms in the primitive cell, and ended within 0.03 Å of the higher symmetry of space group C2/m.", "Another structure of this formula, a measured one (COD 9008085) in space group Cmce, lies 86 meV per atom below the crystal."]}, "run_times": {"this_property": ["r²SCAN single point with independent-particle optics (3 atoms, 1,232 k-points, 38 bands, k·p interpolation between the k-points): 2.2 min on 4 vCPUs (Intel Xeon)."]}}